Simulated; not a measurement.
{"formula": "La5CoAu2N", "space_group": "Cmc2_1", "property": "electric field gradients and quadrupole couplings", "method": {"name": "r²SCAN", "program": "dft", "known_error": "These runs use's own PAW data, which differ from the ground state's."}, "notes": ["The gradients are for atoms at rest. Vzz is the tensor's principal value of largest size. A coupling is the size of eQVzz/h, for the isotope's tabulated quadrupole moment Q (Stone, IAEA, INDC(NDS)-0833, 2021). A site's number counts its element's sites in the structure's order.", "Spin–orbit coupling is left out, which can move the gradients at and beside Au. In our tests it moved some heavy elements' by next to nothing, and Bi's in Bi₂Se₃ by over half."], "caution": "Some of these results are doubtful; see the notes after them.", "structure": {"cell": {"a": 4.082, "b": 17.867, "c": 13.473}, "sites": [["La", "4a", 0, 0.0032, 0], ["La", "4a", 0, 0.1517, 0.225], ["La", "4a", 0, 0.1864, 0.6014], ["La", "4a", 0, 0.2179, 0.8888], ["La", "4a", 0, 0.4562, 0.2376], ["Co", "4a", 0, 0.2859, 0.2461], ["Au", "4a", 0, 0.367, 0.5363], ["Au", "4a", 0, 0.392, 0.902], ["N", "4a", 0, 0.0547, 0.6505]], "relaxed_in": "r²SCAN", "starting_structure": "a calculated one from the Alexandria database"}, "values": {"sites": {"La1": {"Vzz_1e21_V_per_m2": -7.96, "asymmetry": 0.0, "isotope": "139La", "quadrupole_coupling_size_MHz": 39.6, "highest_NQR_line_MHz": 8.49}, "La2": {"Vzz_1e21_V_per_m2": 21.2, "asymmetry": 0.36, "isotope": "139La", "quadrupole_coupling_size_MHz": 106, "highest_NQR_line_MHz": 22.4}, "La3": {"Vzz_1e21_V_per_m2": -16.5, "asymmetry": 0.06, "isotope": "139La", "quadrupole_coupling_size_MHz": 82.1, "highest_NQR_line_MHz": 17.6}, "La4": {"Vzz_1e21_V_per_m2": 6.2, "asymmetry": 0.16, "isotope": "139La", "quadrupole_coupling_size_MHz": 30.9, "highest_NQR_line_MHz": 6.6}, "La5": {"Vzz_1e21_V_per_m2": -14.5, "asymmetry": 0.7, "isotope": "139La", "quadrupole_coupling_size_MHz": 72.2, "highest_NQR_line_MHz": 14.7}, "Co": {"Vzz_1e21_V_per_m2": 4.98, "asymmetry": 0.22, "isotope": "59Co", "quadrupole_coupling_size_MHz": 50.6, "highest_NQR_line_MHz": 10.8}, "Au1": {"Vzz_1e21_V_per_m2": -17.1, "asymmetry": 0.96, "Vzz_axis": "at 90° to its shortest bond (to La)", "isotope": "197Au", "quadrupole_coupling_size_MHz": 226, "highest_NQR_line_MHz": 129}, "Au2": {"Vzz_1e21_V_per_m2": -25.5, "asymmetry": 0.11, "Vzz_axis": "at 67° to its shortest bond (to La)", "isotope": "197Au", "quadrupole_coupling_size_MHz": 337, "highest_NQR_line_MHz": 169}, "N": {"Vzz_1e21_V_per_m2": 0.96, "asymmetry": 0.56, "isotope": "14N", "quadrupole_coupling_size_MHz": 0.476, "highest_NQR_line_MHz": 0.424}}}, "ground_state": {"method": "r²SCAN", "program": "dft", "energy_above_hull_meV_per_atom": 70, "magnetic_order": "none"}, "notes_on_the_results": {"notes": ["By Löwdin's projections in the DFT code, Au1's d orbitals hold 9.60 electrons, and dxy + dx²−y² − (dxz + dyz)/2 − dz² is −0.01, with z along the axis of Vzz; Au2's d orbitals hold 9.60 electrons, and dxy + dx²−y² − (dxz + dyz)/2 − dz² is −0.02, with z along the axis of Vzz. These counts move charge from anions to cations, so they compare only between sites with like neighbours, and to about 0.03 electron. A positive imbalance makes Vzz more positive, but uneven p orbitals, which aren't counted, often outweigh it.", "The gradient at Au1 and Au2 is less sure than the known error says. Those of linear gold(I) were 11 to 38% too small, and those of square-planar gold(III) up to 1.9 mm/s off, most of all where the measured one is near zero.", "At La1, La2, La3, La4, La5, Co and N, a coarser mesh of k-points may change the gradient by up to a quarter, or by 0.04 × 10²¹ V/m² where it is small.", "Where the asymmetry is near 1, Vzz's sign and axis say little."]}, "run_times": {"this_property": ["r²SCAN single point with electric field gradients (18 atoms, 432 k-points): 3.7 min on 4 vCPUs (Intel Xeon).", "r²SCAN single point with electric field gradients on a coarser k-mesh as a check (18 atoms, 180 k-points): 6.0 min on 4 vCPUs (Intel Xeon).", "r²SCAN single point (18 atoms, 180 k-points): 94 s on 16 vCPUs (Intel Xeon).", "Together these used 64 vCPU-minutes."]}}